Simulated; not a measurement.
{"material": "P6/mmm LaCu₂(10-11) on P-42₁c Pd₄Se(100)", "family": "joints between two conductors", "design": {"substrate": "Pd4Se", "film": "LaCu2", "fit": 1}, "method": "One abrupt interface between two stoichiometric slabs in vacuum, at 0 K, with the film strained to the substrate. Indices are on the axes of each space group's standard setting. Each crystal was relaxed beforehand in r²SCAN+rVV10 in VASP. The learned potential PET-MAD ranked its faces and endings, and with D3 chose the arrangement, and but for magnetic metals and some other magnets set the film's thinning and inner displacements and each slab's far face, which DFT holds as they are. r²SCAN+rVV10 in our DFT code (PAW, 480 eV, dipole correction) relaxed up to 6 Å on each side of the interface, and the same atoms of each slab alone, for up to three pairs of endings. The values are those of the pair with the highest work of separation less the cost of its two cuts, which is the potential's less what the bare slabs gain in DFT. That pair's bare substrate is then looked up in a table, made once beforehand, of the slabs that this library's calculations relaxed for the same cut of that face. The lowest in the same cell and on the same k-mesh is taken, unless one on another mesh, or in a smaller cell that tiles this one, is clearly lower. Any with more paired anions is passed over. The table's slab is run as it stands, in this cell and on this k-mesh, and here it's 0.24 J/m² lower than the search's own. So the work of separation, the substrate's bare levels and the contact potential are that slab's. The bare film is the search's own, and may not be its lowest.", "check_against_measurements": {"summary": "The works were compared with published values for 30 pairs. The 6 pairs of solid elements, whose values rest on estimated surface energies, were 0.27 J/m² off (root mean square), but the 24 of a metal on a carbide, nitride or boride, mostly measured as liquid drops and then raised by 28% (the median by which the solid metals' calculated surface energies exceed their liquids' measured surface tensions), were 1.3 J/m² too high on average, and their differences hardly beat predicting none (1.15 against 1.26 J/m²). The work functions of 41 faces, nearly all of elements, were 0.31 eV off, and 0.11 eV too low on average. Works between other compounds, and the distance, are unchecked. About a fifth of the library was added after this comparison: most of its magnets, ordered alloys and semimetals, every crystal of over 24 atoms, and those with Pr, Nd or a noble gas.", "properties": {"work of separation": {"bar": "missed, with an error in a change of 1.18 J/m², against a bar of 0.45 and 1.44 for predicting no change", "least_change_taken_as_resolved": "1.45 J/m²"}, "contact potential": {"bar": "missed, with an error in a change of 0.41 eV, against a bar of 0.30 and 0.82 for predicting no change", "least_change_taken_as_resolved": "0.45 eV"}}}, "warnings": ["Nothing tests how far the two crystals would react in time, or whether this interface could be grown. Other faces, endings or oxygen contents can give very different values."], "caution": "Some of these results are doubtful; see the notes after them.", "substrate": {"formula": "Pd4Se", "space_group": "P-42_1c", "lattice_lengths_A": [5.255, 5.255, 5.677], "face": "(100)", "cells_in_the_ending": 1, "outer_planes_before_relaxing": "Pd, Pd₂ at 0.6 Å, Pd at 1.3 Å, Se at 2.0 Å", "on_the_relaxed_bare_face": "each element's outermost atom lies at a depth of 0.0 Å for Pd and 0.5 Å for Se", "bare_work_function_eV": 5.04}, "film": {"formula": "LaCu2", "space_group": "P6/mmm", "lattice_lengths_A": [4.283, 4.283, 3.848], "face": "(10-11)", "cells_in_the_ending": 1, "outer_planes_before_relaxing": "Cu, La at 0.4 Å, Cu at 0.9 Å, Cu at 2.7 Å", "on_the_relaxed_bare_face": "each element's outermost atom lies at a depth of 0.0 Å for Cu and 0.2 Å for La", "note": "The lattice lengths are the unstrained crystal's, and the bare levels the strained film's.", "bare_work_function_eV": 3.17}, "fit": "4 cells of LaCu₂(10-11) on 3 of Pd₄Se(100), with [11-2-3] along [001], in 89.5 Å² and 135 atoms; the film is strained by +0.8% and −3.0% in the plane and +2.0% along its normal", "values": {"work_of_separation_J_per_m2": 3.41, "shortest_distance_across_A": 2.44, "contact_potential_eV": -1.87}, "standard_errors": {}, "definitions": {"work_of_separation_J_per_m2": "The energy to part the interface into two relaxed slabs, with the film still strained.", "shortest_distance_across_A": "The shortest distance between an atom of the substrate and one of the film.", "contact_potential_eV": "The film's work function less the substrate's, on the bare faces that join."}, "search": ["the learned potential PET-MAD, with D3's dispersion, relaxed 64 placings of 2 pairs of endings, and has a work of separation of 3.70 J/m² for this one, against its own bare slabs", "Pd₄Se ends, before relaxing and in one cell of its face, in Pd, Pd₂ at 0.6 Å, Pd at 1.3 Å, Se at 2.0 Å", "LaCu₂ ends, before relaxing and in one cell of its face, in Cu, La at 0.4 Å, Cu at 0.9 Å, Cu at 2.7 Å"], "other_endings": ["with Pd₄Se ending in Se, Pd at 0.7 Å, Pd₂ at 1.3 Å, Pd at 2.0 Å, the search's own cells rank 0.97 J/m² behind in the same DFT, and that pair was taken no further"], "bonding": "shortest distance across 2.44 Å (Cu–Pd, the film's atom first); contacts within 1.17 times their covalent radii and 0.7 Å of both atoms' shortest: Cu–Pd 21.2 per nm² at 2.44–3.12 Å, La–Pd 14.5 per nm² at 2.65–3.29 Å, La–Se 1.1 per nm² at 3.18 Å", "structure": {"cell_A": [[0.0, 5.677, 0.0], [-15.765, 0.0, 0.0], [0.0, 0.0, 38.4]], "symbols": "Se Pd Pd Pd Pd Se Pd Pd Pd Pd Se Pd Pd Pd Pd Se Pd Pd Pd Pd Se Pd Pd Pd Pd Se Pd Pd Pd Pd Se Pd Pd Pd Pd Se Pd Pd Pd Pd Se Pd Pd Pd Pd Se Pd Pd Pd Pd Se Pd Pd Pd Pd Se Pd Pd Pd Pd Se Pd Pd Pd Pd Se Pd Pd Pd Pd Se Pd Pd Pd Pd Cu La Cu Cu La Cu Cu La Cu Cu La Cu Cu La Cu Cu La Cu Cu La Cu Cu La Cu Cu La Cu Cu La Cu Cu La Cu Cu La Cu Cu La Cu Cu La Cu Cu La Cu Cu La Cu Cu La Cu Cu La Cu Cu La Cu Cu La Cu", "substrate_atoms": 75, "positions_from_the_learned_potential_A": [[-7.85, 2.85, 6.71], [-6.61, 4.78, 7.55], [-5.97, 1.97, 7.97], [-8.55, 0.99, 8.16], [-9.17, 3.78, 8.53], [-10.47, 0.04, 9.33], [-6.72, 3.75, 10.07], [-7.17, 0.88, 10.61], [-9.82, 1.99, 10.75], [-9.3, 4.79, 11.28], [-7.88, 2.84, 11.99], [-6.47, 4.8, 12.66], [-5.93, 1.96, 13.2], [-8.56, 0.88, 13.4], [-9.1, 3.7, 13.95], [-10.46, 0.01, 14.62], [-6.73, 3.77, 15.37], [-7.26, 0.83, 15.98], [-9.86, 1.93, 16.16], [-9.34, 4.76, 16.62], [-7.88, 2.86, 17.34], [-6.0, 0.64, 18.58], [-5.61, 3.4, 18.39], [-8.75, 0.95, 18.78], [-9.74, 4.03, 19.21], [-2.59, 2.85, 6.71], [-1.35, 4.78, 7.55], [-0.71, 1.97, 7.97], [-3.3, 0.99, 8.16], [-3.91, 3.78, 8.53], [-5.21, 0.04, 9.33], [-1.47, 3.75, 10.07], [-1.92, 0.88, 10.61], [-4.57, 1.99, 10.75], [-4.05, 4.79, 11.28], [-2.63, 2.84, 11.99], [-1.22, 4.8, 12.66], [-0.67, 1.96, 13.2], [-3.3, 0.88, 13.4], [-3.83, 3.73, 13.98], [-5.32, 0.0, 14.59], [-1.3, 3.74, 15.26], [-1.97, 0.77, 15.86], [-4.77, 1.93, 16.12], [-4.18, 4.91, 16.63], [-2.74, 2.86, 16.9], [-0.75, 5.39, 18.22], [-0.69, 2.49, 18.21], [-3.18, 1.03, 18.62], [-3.0, 4.04, 19.02], [-13.1, 2.85, 6.71], [-11.86, 4.78, 7.55], [-11.22, 1.97, 7.97], [-13.81, 0.99, 8.16], [-14.42, 3.78, 8.53], [-15.72, 0.04, 9.33], [-11.98, 3.75, 10.07], [-12.43, 0.88, 10.61], [-15.08, 1.99, 10.75], [-14.56, 4.79, 11.28], [-13.14, 2.84, 11.99], [-11.73, 4.8, 12.66], [-11.18, 1.96, 13.2], [-13.81, 0.88, 13.4], [-14.34, 3.73, 13.9], [-15.76, 0.01, 14.56], [-11.87, 3.72, 15.24], [-12.44, 0.9, 15.75], [-15.06, 1.9, 15.94], [-14.52, 4.74, 16.49], [-13.09, 2.85, 17.16], [-11.89, 4.93, 17.85], [-11.3, 1.87, 18.6], [-14.01, 0.97, 18.53], [-14.33, 3.95, 19.19], [-6.69, 0.93, 31.69], [-7.86, 3.67, 31.56], [-8.99, 0.75, 31.04], [-9.71, 4.64, 29.43], [-6.88, 0.36, 28.8], [-8.04, 3.12, 28.47], [-8.68, 1.53, 26.65], [-5.87, 2.9, 26.18], [-7.01, 0.01, 25.72], [-7.65, 4.15, 23.81], [-8.8, 1.31, 23.62], [-6.09, 2.39, 23.05], [-6.73, 0.7, 21.18], [-3.94, 2.21, 20.95], [-9.12, 0.15, 21.07], [-10.63, 2.35, 31.69], [-11.8, 5.09, 31.56], [-12.93, 2.17, 31.04], [-13.65, 0.39, 29.43], [-10.82, 1.78, 28.8], [-11.98, 4.54, 28.47], [-12.62, 2.95, 26.65], [-9.81, 4.31, 26.18], [-10.95, 1.42, 25.72], [-11.51, 5.47, 23.9], [-12.6, 2.58, 23.53], [-9.84, 4.09, 22.69], [-10.46, 2.29, 21.04], [-7.47, 3.43, 20.44], [-12.9, 2.32, 20.53], [-14.57, 3.77, 31.69], [-15.74, 0.83, 31.56], [-1.11, 3.59, 31.04], [-1.83, 1.81, 29.43], [-14.76, 3.2, 28.8], [-0.16, 0.28, 28.47], [-0.79, 4.37, 26.65], [-13.75, 0.06, 26.18], [-14.89, 2.84, 25.72], [-15.53, 1.3, 23.91], [-0.99, 4.02, 23.57], [-13.86, 5.4, 23.16], [-14.58, 3.68, 21.66], [-11.97, 5.21, 20.65], [-0.88, 3.82, 20.38], [-2.75, 5.19, 31.69], [-3.92, 2.25, 31.56], [-5.05, 5.01, 31.04], [-5.77, 3.22, 29.43], [-2.94, 4.62, 28.8], [-4.1, 1.7, 28.47], [-4.73, 0.11, 26.65], [-1.93, 1.48, 26.18], [-3.07, 4.26, 25.72], [-3.79, 2.55, 24.04], [-4.91, 5.32, 23.47], [-2.09, 1.07, 23.09], [-2.67, 5.16, 21.3], [-0.03, 0.97, 20.71], [-4.87, 5.06, 20.34]], "relaxed_positions_A": [[-7.85, 2.85, 6.71], [-6.61, 4.78, 7.55], [-5.97, 1.97, 7.97], [-8.55, 0.99, 8.16], [-9.17, 3.78, 8.53], [-10.47, 0.04, 9.33], [-6.72, 3.75, 10.07], [-7.17, 0.88, 10.61], [-9.82, 1.99, 10.75], [-9.3, 4.79, 11.28], [-7.88, 2.84, 11.99], [-6.47, 4.8, 12.66], [-5.93, 1.96, 13.2], [-8.56, 0.88, 13.4], [-9.11, 3.7, 13.95], [-10.46, 0.01, 14.62], [-6.72, 3.77, 15.37], [-7.26, 0.88, 15.93], [-9.85, 1.93, 16.13], [-9.33, 4.75, 16.63], [-7.88, 2.86, 17.34], [-6.02, 0.72, 18.57], [-5.63, 3.49, 18.37], [-8.76, 0.95, 18.73], [-9.77, 4.09, 19.26], [-2.59, 2.85, 6.71], [-1.35, 4.78, 7.55], [-0.71, 1.97, 7.97], [-3.3, 0.99, 8.16], [-3.91, 3.78, 8.53], [-5.21, 0.04, 9.33], [-1.47, 3.75, 10.07], [-1.92, 0.88, 10.61], [-4.57, 1.99, 10.75], [-4.05, 4.79, 11.28], [-2.63, 2.84, 11.99], [-1.22, 4.8, 12.66], [-0.67, 1.96, 13.2], [-3.3, 0.88, 13.4], [-3.85, 3.73, 13.97], [-5.33, 0.0, 14.6], [-1.32, 3.75, 15.26], [-1.95, 0.81, 15.84], [-4.76, 1.94, 16.1], [-4.15, 4.91, 16.6], [-2.76, 2.87, 16.91], [-0.76, 5.36, 18.17], [-0.7, 2.46, 18.22], [-3.18, 0.99, 18.61], [-2.99, 4.01, 19.04], [-13.1, 2.85, 6.71], [-11.86, 4.78, 7.55], [-11.22, 1.97, 7.97], [-13.81, 0.99, 8.16], [-14.42, 3.78, 8.53], [-15.72, 0.04, 9.33], [-11.98, 3.75, 10.07], [-12.43, 0.88, 10.61], [-15.08, 1.99, 10.75], [-14.56, 4.79, 11.28], [-13.14, 2.84, 11.99], [-11.73, 4.8, 12.66], [-11.18, 1.96, 13.2], [-13.81, 0.88, 13.4], [-14.34, 3.72, 13.9], [-15.75, 0.01, 14.57], [-11.87, 3.73, 15.24], [-12.44, 0.94, 15.75], [-15.05, 1.93, 15.95], [-14.49, 4.78, 16.47], [-13.09, 2.89, 17.16], [-11.87, 4.96, 17.83], [-11.3, 1.88, 18.58], [-14.02, 0.97, 18.54], [-14.34, 3.93, 19.18], [-6.69, 0.89, 31.77], [-7.86, 3.62, 31.64], [-9.0, 0.7, 31.12], [-9.71, 4.6, 29.51], [-6.88, 0.31, 28.88], [-8.04, 3.07, 28.55], [-8.68, 1.48, 26.72], [-5.87, 2.85, 26.26], [-7.01, -0.04, 25.8], [-7.67, 4.13, 23.86], [-8.8, 1.27, 23.64], [-6.08, 2.4, 23.08], [-6.71, 0.65, 21.27], [-4.0, 2.18, 20.9], [-9.11, 0.22, 21.03], [-10.63, 2.31, 31.77], [-11.81, 5.04, 31.64], [-12.94, 2.12, 31.12], [-13.65, 0.34, 29.51], [-10.82, 1.73, 28.88], [-11.98, 4.49, 28.55], [-12.62, 2.9, 26.72], [-9.81, 4.27, 26.26], [-10.95, 1.38, 25.8], [-11.51, 5.42, 23.97], [-12.61, 2.55, 23.55], [-9.84, 4.11, 22.68], [-10.48, 2.31, 21.03], [-7.51, 3.38, 20.46], [-12.91, 2.32, 20.52], [-14.57, 3.73, 31.77], [-15.75, 0.78, 31.64], [-1.11, 3.54, 31.12], [-1.83, 1.76, 29.51], [-14.76, 3.15, 28.88], [-0.16, 0.23, 28.55], [-0.8, 4.32, 26.72], [-13.76, 0.01, 26.26], [-14.89, 2.8, 25.8], [-15.55, 1.26, 23.96], [-1.0, 4.01, 23.59], [-13.87, 5.38, 23.2], [-14.6, 3.7, 21.65], [-12.01, 5.23, 20.66], [-0.89, 3.82, 20.38], [-2.75, 5.14, 31.77], [-3.92, 2.2, 31.64], [-5.05, 4.96, 31.12], [-5.77, 3.18, 29.51], [-2.94, 4.57, 28.88], [-4.1, 1.65, 28.55], [-4.74, 0.06, 26.72], [-1.93, 1.43, 26.26], [-3.07, 4.22, 25.8], [-3.79, 2.54, 24.08], [-4.9, 5.31, 23.52], [-2.1, 1.07, 23.11], [-2.69, 5.16, 21.31], [-0.04, 0.95, 20.71], [-4.89, 5.06, 20.31]], "largest_force_eV_per_A": 0.014}, "notes_on_the_results": {"warnings": ["The joined cell has rearranged, moving an atom of Pd in Pd₄Se by 1.8 Å, and another search could end elsewhere.", "Alone, the slab of Pd₄Se has rearranged, moving an atom of Pd by 3.1 Å. Its bare levels are that slab's, and the work is measured against it.", "The method joins the film to the table's slab again only where under 0.5 J/m² of work is left, so this joined cell is the search's own, and may not be the lowest. A lower one would have a higher work, and could have another line-up and dipole.", "The comparison with measurements had each search's own bare slabs and joined cell, so it doesn't test a work that is found this way."]}, "run_times": ["structure search with the learned potential PET-MAD and D3 (135 atoms): 189 s on 16 vCPUs (AMD EPYC).", "r²SCAN+rVV10 relaxation of a slab in our DFT code, 5 runs (60 to 135 atoms): 177 to 1,508 s each on 16 vCPUs (AMD EPYC, Intel Xeon).", "r²SCAN+rVV10 single point of a slab in our DFT code, 5 runs (60 to 135 atoms): 106 to 764 s each on 16 vCPUs (AMD EPYC, Intel Xeon).", "r²SCAN+rVV10 single point of the table's slab in our DFT code (75 atoms): 114 s on 16 vCPUs (AMD EPYC)."]}